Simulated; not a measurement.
{"fragment": "SiH3N(CH3)2", "formula": "SiC2H9N", "covered_by": "Cl*, 14 in the cell, or 9.1 a nm²", "face": "NbSi₂(10-12)", "about": "Part of a network of reactions for the thermal atomic layer deposition of NbSi2 on itself. The slab was cut from the crystal at rev-vdW-DF2's lattice (a = 4.810, c = 6.607 Å), and is 7.6 Å thick, with its lowest 52% of atoms held and Si outermost. In rev-vdW-DF2 it had the lowest surface energy, by only 1 to 3%, of 24 endings of 6 low-index faces that aren't polar, each in its smallest cell, at chemical potentials midway between those of the film's equilibria with its two neighbouring solids. In rev-vdW-DF2's tests of this slab with Cl, CO and an adatom, a finer k-mesh than the energies' moved an energy of adsorption by up to 0.006 eV (0.5%), a wider cell (where the site was the same) by 0.01 eV (1.0%), and more held layers by 0.03 eV (2.5%), where the percentages are of those energies' mean size.", "method": "Plane-wave PAW DFT in our DFT code. rev-vdW-DF2 made the structures and vibrations, from starts that learned potentials proposed, and r²SCAN+rVV10, optB88-vdW and RPBE are single points on those structures. optB88-vdW is close kin to rev-vdW-DF2, so their agreement shows little. RPBE has no dispersion, so it binds large fragments too weakly, to the slab and to each other. A star marks what is adsorbed. Energies are electronic, with no zero-point energy unless they say so. PET-MAD ran with D3 dispersion. The slab is Nb27Si60, with its lowest 45 atoms held, in a cell of 1.53 nm² by 30 Å, with a dipole correction. Its k-mesh is 2×2 shifted for structures and 3×3 shifted for energies, which are extrapolated from a Gaussian smearing of 0.2 eV. Each energy had a search for lower electronic states. rev-vdW-DF2's also tested for a magnet, and the other methods have spin only where it found one. In a bond or a structure the slab's atoms are marked (s) and the layer's (l), and z is from the slab's highest atom under the layer alone. Atoms count as bonded within 1.22 times the sum of their covalent radii plus 0.1 Å, and hollows of different stacking aren't told apart. Wavenumbers are with the slab held still, so by the reduced mass the stretch of a bond to one of its atoms is too low, by up to about half where that atom is much the lighter. The layer is held still too, so the stretch of a heavy atom's bond to one of its light atoms can be several times too low. The layer's copies are spectators, and whatever the equation names is added to them. Every structure has that same count, which stay whole on the slab but are arranged anew, and its energy is taken against the layer alone, as its own search arranged it, which needn't be the lowest way. What is added can squeeze the spectators into the rest of a small cell, which can cost more than on a wide face at this coverage. Only a metal atom that is added, bare or in a complex, may bond to spectators, and not if one of its ligands is their like. Any other bond to one counts as another species, and so as another step. Whether such a layer would form, or last at a process's temperature, isn't tested here.", "the_layer_alone_in_rev-vdW-DF2": {"copies_by_their_bonds": {"Cl to 1 Nb and 1 Si": 9, "Cl to 1 Si": 4, "Cl to 2 Nb": 1}, "it_rebuilds_the_face": "It moves atoms of the slab by up to about 1.6 Å."}, "known_errors": ["Against 9 binding energies of H, O and small molecules on Ru, Rh and Ir, derived from measurements, the mean absolute error was 0.33 eV (29% of the mean size) in rev-vdW-DF2, 0.49 (43%) in r²SCAN+rVV10, 0.33 (29%) in optB88-vdW and 0.29 (25%) in RPBE. In rev-vdW-DF2, all of them were too strong. RPBE's error is mostly that of NH₃ and two alkanes, which it binds too weakly or not at all. In rev-vdW-DF2, 7 differences between them of over 0.2 eV (0.61 on average) were 25% off, and 100% had the right sign. So rev-vdW-DF2 missed our pass mark (0.2 eV and 25%, with differences under 50% off and 85% right in sign). Trends between faces are barely tested. No measured case had a halogen, a precursor or a large ligand, or was on Mo or a compound.", "That check is of clean faces. Among spectators only two values were checked, water's binding among O on Ru and CO's barrier to burning among O on Rh (with 0.44 of a layer, against the measured 0.5), and the mean absolute error was 0.18 eV (20% of the mean size) in rev-vdW-DF2, 0.33 (37%) in r²SCAN+rVV10, 0.18 (21%) in optB88-vdW and 0.27 (30%) in RPBE. These are too few for a pass.", "A lower arrangement may exist. A fragment that is no step's reactant has seldom had such a start.", "Of 161 random states and tops on covered faces, a search twice as long from another seed found one lower by over 0.1 eV for 29 (18%), by 1.12 eV at most, and only a higher one for 25. It found one for 1 of the 2 that had none.", "In 14 random cases with no spin in the narrower cells, VASP's r²SCAN+rVV10 gave the saddles' heights over their two ends within 0.008 eV of this program's on average (1.0% of their mean size), and 0.04 eV at worst."], "search": "The learned potential PET-MAD relaxed 112 starts, and then 144 changes to the lowest. The starts brought the free molecule down onto the layer or into a hole in it, or took its poses from the clean face, so a lower form may lie behind a barrier. Some were set aside, as it bonded to a spectator (4 starts); it broke up (4 starts); one of the slab's atoms left its site (3 starts); a spectator rose out of contact with the slab (1 start). Another learned potential relaxed the lowest again. DFT relaxed 7 of the proposed structures.", "reaction": "SiH3N(CH3)2(g) → SiH3N(CH3)2*", "its_energy_eV": {"covered": {"rev-vdW-DF2": -0.48, "r²SCAN+rVV10": -0.48, "optB88-vdW": -0.63, "RPBE": 0.3, "range": "0.93 eV, 197% of their mean size (0.15 eV without RPBE)", "signs": "differ, but only by RPBE's"}, "clean": {"rev-vdW-DF2": -1.71, "r²SCAN+rVV10": -1.84, "optB88-vdW": -1.52, "RPBE": -0.55}}, "rise_from_the_clean_face_eV": {"rev-vdW-DF2": 1.23, "r²SCAN+rVV10": 1.36, "optB88-vdW": 0.9, "RPBE": 0.85, "range": "0.51 eV, 47% of their mean size (0.46 eV without RPBE)", "signs": "agree"}, "entrance": {"about": "A rough estimate of what it costs to get through the layer. PET-MAD pressed the molecule through the layer onto the slab and lifted it off in several ways, and DFT relaxed only the highest point of the lowest one or two, with the height of its centre held and springs that keep its bonds from stretching far, which can raise it. A point whose layer then moved by over 0.8 Å is passed over, so the easiest way in may be lower. It lay 1.9 Å from the slab. That is no saddle, it includes any rearranging of the layer, and the factor has no entropy. In rev-vdW-DF2 it takes 1.4 eV/Å to hold it there, so it's on a steep slope, and the top lies elsewhere.", "above_the_free_molecule_eV": {"rev-vdW-DF2": 0.44, "r²SCAN+rVV10": 0.38, "optB88-vdW": 0.41, "RPBE": 1.81, "range": "1.43 eV, 188% of their mean size (0.06 eV without RPBE)", "signs": "agree"}, "°C": [200, 300, 400], "log10_Boltzmann_factor": {"rev-vdW-DF2": [-4.7, -3.9, -3.3], "r²SCAN+rVV10": [-4.1, -3.4, -2.9], "optB88-vdW": [-4.3, -3.6, -3.0], "RPBE": [-19.3, -15.9, -13.5], "range": [15.2, 12.5, 10.6], "range_without_RPBE": [0.6, 0.5, 0.4]}}, "in_rev-vdW-DF2": {"bonded": "it lies clear of the slab", "bonded_on_the_clean_face": "N to 1 Si; Si to 2 Nb and 1 Si; H to 1 Nb (×2)", "bonds_to_the_slab_Å": "none, and the nearest contact is 3.06 Å", "own_bonds_Å": {"C1–N5": 1.45, "N5–C6": 1.45, "N5–Si10": 1.72, "Si10–H11": 1.51, "Si10–H12": 1.49, "Si10–H13": 1.49}, "bader_charge_e": 0.04, "bader_charges_e": {"C1": 0.36, "N5": -1.46, "C6": 0.36, "Si10": 2.76}, "work_function_eV": {"the_layer_alone": 5.21, "with_it": 5.04}, "wavenumbers_cm-1": "26 37 48 57 88 98 144 224 230 254 278 355 648 678 711 881 926 959 999 1059 1084 1128 1177 1275 1401 1422 1424 1430 1451 1473 2052 2150 2164 2866 2874 2905 2914 3004 3006", "to_the_nearest_spectators_Å": ["H11–Cl(l) 2.87", "H3–Cl(l) 3.10", "H9–Cl(l) 3.27"], "structure_Å": "C1 0.00 0.00 3.91; H2 -0.50 -0.95 3.70; H3 0.86 0.09 3.22; H4 0.41 -0.05 4.94; N5 -0.93 1.11 3.78; C6 -0.35 2.40 4.10; H7 0.04 2.41 5.14; H8 0.50 2.65 3.43; H9 -1.10 3.20 4.01; Si10 -2.51 0.92 3.12; H11 -2.58 0.97 1.62; H12 -3.03 -0.41 3.53; H13 -3.36 2.04 3.62; Cl(l) -2.88 3.26 -0.09; Cl(l) 2.83 0.75 0.93; Cl(l) -0.26 5.54 1.89"}, "notes": ["SiH3N(CH3)2* is bound differently on the clean face (N to 1 Si; Si to 2 Nb and 1 Si; H to 1 Nb (×2)), so the two faces' values are of unlike states."], "doubts": ["Some of these results are doubtful; see the notes after them."], "notes_on_the_results": {"doubts": ["SiH3N(CH3)2*, with the layer, moves an atom of the slab by about 1.55 Å, so it doesn't simply lie on the face as that was cut.", "In rev-vdW-DF2 1 of 7 starts of SiH3N(CH3)2* didn't stay as they were. The lowest of those became SiH2N(CH3)2* + H*, 0.13 eV below the given state, which may be short-lived.", "In rev-vdW-DF2 2 of 3 starts of SiH3N(CH3)2* on the clean face didn't stay as they were. The lowest of those became SiH2N(CH3)2* + H*, 0.33 eV below the given state, which may be short-lived.", "On PET-MAD 14 of 112 starts of SiH3N(CH3)2* on the clean face broke up, so it may split as it lands. Its state is only the lowest that stayed whole."]}, "run_times": ["a search for a fragment's layers with the learned potential PET-MAD (107 atoms): 3,596 s on 16 vCPUs (AMD EPYC).", "anneals by molecular dynamics, and relaxations with a learned potential, and not DFT (101 atoms): 86 s on one shared H100.", "relaxations with a learned potential, and not DFT, 2 runs (101 to 114 atoms): 1 s each on one shared H100.", "rev-vdW-DF2 relaxation of a slab in our DFT code, 12 runs (101 to 114 atoms): 69 to 783 s each on 16 vCPUs (AMD EPYC, Intel Xeon).", "rev-vdW-DF2 single point on a slab in our DFT code, with a search for lower electronic states, 7 runs (101 to 114 atoms): 25 to 909 s each on 16 vCPUs (AMD EPYC, Intel Xeon).", "a search for a fragment's poses with the learned potential PET-MAD (100 atoms): 944 s on 16 vCPUs (AMD EPYC).", "a search for a fragment's poses among spectators with the learned potential PET-MAD (114 atoms): 2,143 s on 16 vCPUs (AMD EPYC).", "r²SCAN+rVV10 single point on a slab in our DFT code, with a search for lower electronic states, 4 runs (101 to 114 atoms): 157 to 416 s each on 16 vCPUs (AMD EPYC, Intel Xeon).", "optB88-vdW single point on a slab in our DFT code, with a search for lower electronic states, 4 runs (101 to 114 atoms): 93 to 282 s each on 16 vCPUs (AMD EPYC, Intel Xeon).", "RPBE single point on a slab in our DFT code, with a search for lower electronic states, 4 runs (101 to 114 atoms): 46 to 86 s each on 16 vCPUs (AMD EPYC, Intel Xeon).", "rev-vdW-DF2 force constants of an adsorbate by finite differences in our DFT code, 3 runs (114 atoms): 444 to 1,111 s each on 16 vCPUs (AMD EPYC, Intel Xeon).", "rev-vdW-DF2 relaxation with a molecule's height held in our DFT code, with the learned potential PET-MAD choosing the steps, 2 runs (114 atoms): 105 to 121 s each on 16 vCPUs (AMD EPYC)."]}